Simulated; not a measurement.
{"formula": "Sr3Mg8Zn3", "space_group": "Immm", "property": "electric field gradients and quadrupole couplings", "method": {"name": "r²SCAN", "program": "dft", "known_error": "In our tests on 74 crystals, 83 quadrupole couplings of various elements lay typically 10% from the measured ones, and within 25% four times in five, though small ones can be far off."}, "notes": ["The gradients are for atoms at rest. Vzz is the tensor's principal value of largest size. A coupling is the size of eQVzz/h, for the isotope's tabulated quadrupole moment Q (Stone, IAEA, INDC(NDS)-0833, 2021). A site's number counts its element's sites in the structure's order."], "caution": "Some of these results are doubtful; see the notes after them.", "values": {"sites": {"Sr1": {"Vzz_1e21_V_per_m2": -4.07, "asymmetry": 0.08, "isotope": "87Sr", "quadrupole_coupling_size_MHz": 30.0, "highest_NQR_line_MHz": 4.99}, "Sr2": {"Vzz_1e21_V_per_m2": -2.67, "asymmetry": 0.38, "isotope": "87Sr", "quadrupole_coupling_size_MHz": 19.7, "highest_NQR_line_MHz": 3.25}, "Mg1": {"Vzz_1e21_V_per_m2": 0.65, "asymmetry": 0.79, "isotope": "25Mg", "quadrupole_coupling_size_MHz": 3.11, "highest_NQR_line_MHz": 0.851}, "Mg2": {"Vzz_1e21_V_per_m2": -0.95, "asymmetry": 0.29, "isotope": "25Mg", "quadrupole_coupling_size_MHz": 4.57, "highest_NQR_line_MHz": 1.35}, "Zn1": {"Vzz_1e21_V_per_m2": 3.87, "asymmetry": 0.3, "Vzz_axis": "along a", "isotope": "67Zn", "quadrupole_coupling_size_MHz": 11.4, "highest_NQR_line_MHz": 3.37}, "Zn2": {"Vzz_1e21_V_per_m2": 5.08, "asymmetry": 0.05, "Vzz_axis": "along b", "isotope": "67Zn", "quadrupole_coupling_size_MHz": 15.0, "highest_NQR_line_MHz": 4.49}}}, "structure": {"cell": {"a": 4.853, "b": 10.965, "c": 14.17}, "sites": [["Sr", "2a", 0, 0, 0], ["Sr", "4i", 0, 0, 0.3325], ["Mg", "8l", 0, 0.2865, 0.1043], ["Mg", "8l", 0, 0.3474, 0.3182], ["Zn", "2d", 0.5, 0, 0.5], ["Zn", "4h", 0, 0.2462, 0.5]], "relaxed_in": "r²SCAN", "starting_structure": "a calculated one from the Alexandria database"}, "ground_state": {"method": "r²SCAN", "program": "dft", "energy_above_hull_meV_per_atom": 71, "magnetic_order": "none"}, "notes_on_the_results": {"notes": ["At Sr1, Sr2, Mg1 and Mg2, a coarser mesh of k-points may change the gradient by up to a quarter, or by 0.04 × 10²¹ V/m² where it is small."]}, "run_times": {"this_property": ["r²SCAN single point with electric field gradients, 2 runs (14 atoms): 11 s (640 k-points) and 17 s (288 k-points) on 16 vCPUs."]}}